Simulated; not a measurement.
{"reaction": "[Cr(H₂O)₆]³⁺ + Cl⁻ ⇌ [CrCl(H₂O)₅]²⁺ + H₂O", "what": "Binding of Cl⁻, to give Cr(III) with 1 × chloride, at a net charge of +2", "ligand": {"name": "chloride", "as_a_neutral_molecule": "HCl", "SMILES_without_its_movable_protons,_and_with_its_donors_numbered": "[Cl-:1]"}, "about": "An equilibrium in water at 25 °C and infinite dilution, of the sort that decides what wet etches, cleans and polishes dissolve and keep in solution. A complex here has one central atom, and is given in its lowest form found, with whatever number of bound waters that has. Ions and ligands are crossed to fill series, so many of these species would really precipitate, polymerise or react further, or form too slowly to be seen, and none of that is considered.", "series": ["Binding of Cl⁻, to give M(III) with 1 × chloride, at a net charge of +2", "Binding of L, with a charge of −1, to give Cr(III) with 1 × L, at a net charge of +2", "Binding of Cl⁻, to give Cr(III) with n × chloride, at a net charge of +3 − n"], "method": {"solvent": "There are two models of the water, both inside a continuum. The fuller one gives each solute 12 explicit outer waters, beyond any that are bound to its centre. The other has no outer waters. The continuum has no hydrogen bonds, and hydrates small or highly charged ions too weakly, so without outer waters a reaction that neutralises charge is often too favourable by many powers of ten.", "structures": "The learned potential OrbMol-v2, with a cheap continuum and corrections from DFT, searched the number of bound waters, the donors, the protons' places, the shape and the conformation. The lowest forms were then relaxed in B3LYP-D4 by PySCF, in C-PCM water with SMD's radii, with def2-SVP on H to F, def2-TZVP on heavier atoms (less the main groups' f functions), and diffuse functions on N, chalcogens and halogens. They were ranked by their free energy in ωB97M-V, the main method, less 8 kJ/mol for each bound water, which is our estimate of its gain from outer waters. The lowest was given outer waters, as were any close second and any likely form with one or two more bound waters, which may last only among outer ones. The lowest of those was then taken, by that method and the potential's vibrations, or by DFT's own where those were in doubt. It's used in every method. The model with no outer waters uses the form from which that cluster was begun, which needn't be its own lowest. Except under its clusters, a species is described below as it is with no outer waters.", "outer_waters": "The learned potential searched about 250 arrangements of the outer waters on that form, and B3LYP-D4 relaxed the whole of the likeliest cluster in which the solute keeps its protons and ligands. Its vibrations are from one-sided differences of DFT's forces, less the potential's estimate of their anharmonic error. A solute X has the chemical potential of X(H₂O)₁₂, less that of (H₂O)₁₂ at a twelfth of the liquid's concentration. One minimum so stands for the liquid's many arrangements. Bound waters may come off as it relaxes, which leaves more than 12 outer ones, and those further ones are subtracted at water's own chemical potential. The solute's conformation isn't searched again among the waters, so it may keep an inner hydrogen bond that they would really open. A free ligand, or an ion with only water's ligands, usually has the mean of two or three independent searches. Any CCSD(T) value with outer waters is ωB97M-V's, plus what CCSD(T) changes in the reaction without them, in which each proton is for this counted as H₃O⁺ less H₂O. There is none if a species has another form among the waters.", "free_energies": "All methods share the terms for nuclear motion: a rigid rotor with B3LYP-D4's unscaled harmonic vibrations, from differences of its forces, with Grimme's free-rotor entropy for modes under about 100 cm⁻¹. Small imaginary wavenumbers, which waters' nearly free turns often give, count as real. The terms include the spin's multiplicity and the symmetry number, which for a complex and its clusters is that of its donors on the nearest ideal polyhedron, halved if it's chiral and its ligand isn't. A linear complex has the whole molecule's, if that is larger. Other forms, conformers and orbital degeneracy aren't counted. Solutes are at 1 mol/L, and water is the pure liquid.", "energies": "Final energies are single points by PySCF, in the def2-TZVPD basis with density fitting, in SMD's continuum of water at 25 °C, with SMD18's radii for Br and I and at least 2 Å for each metal. Elements past Kr have def2's scalar-relativistic core potentials, and there is no other relativity, no spin–orbit coupling and no counterpoise correction. The second continuum is C-PCM, with 1.2 times the van der Waals radii (1.32 Å for H, and at least 2.4 Å for metals) and no surface tensions. The values in a vacuum are on the same structures. There most ions with two or more negative charges don't bind their last electrons, which only the basis holds in. Open shells are unrestricted. Several fillings of the centre's open shell were tried where its levels lie close.", "water": "With outer waters, a water molecule's chemical potential is the step from (H₂O)₁₂ to (H₂O)₁₃, by the means of about 16 searches of each. Without them, it's that of one molecule in the continuum, at 55.34 mol/L.", "properties": "Charges, spins and Wiberg's bond orders are of ωB97M-V's orbitals in SMD, in intrinsic atomic orbitals that are built on the free atoms' Hartree–Fock orbitals. The frontier levels are that calculation's too, where the lowest empty one is often a diffuse state, and the dipole is about the centre of mass.", "tests": "Of 464 species that were searched again with twice the starts, 13 came out over 14 kJ/mol lower with outer waters, which is 2.5 powers of ten in a constant, and 13 as much higher. The largest fall was 25 kJ/mol. Of 925 searches of outer waters on ions that had several, 1 ended over 25 kJ/mol above their middle one, or the lower of two. Such a stray is left out, but wouldn't be noticed in a complex with a ligand, which nearly always has only one. In 189 reactions with no outer waters, ωB97M-V/def2-QZVPPD was 2.9 kJ/mol from the main method on average (4.2% of their free energies' mean size). In 189 reactions with no outer waters, ωB97M-V by Psi4 was 0.9 kJ/mol from the main method on average (1.3% of their free energies' mean size).", "runs": "The runs below include those on rival forms, whose warnings needn't apply to the forms that are used."}, "results": [{"model": "with 12 outer waters", "equation": "[Cr(H₂O)₆]³⁺ + Cl⁻ ⇌ [CrCl(H₂O)₅]²⁺ + H₂O", "known_error": "Against 553 binding constants that were measured, or follow from measured constants, ωB97M-V's values with 12 outer waters were 2.5 powers of ten off on average (50% of their mean size), with a mean error of +1.8. The other methods' average misses were: PBE0-D3(BJ) 3.3, r²SCAN-D4 2.9, CCSD(T) 2.5 (on 131). Between like-charged cases that differ only in the ion or the ligand, the 2741 changes were off by 67% of their measured mean size, and 92% of the 1754 of a power of ten or more had the right sign. Within one oxidation state, the 2708 changes were off by 67% of their measured mean size, and 92% of the 1736 of a power of ten or more had the right sign. The check of ωB97M-V, whose marks were 2 powers of ten, 50% and 85%, was missed. For the 270 with a ligand that we class, like this one, as binding by one donor, the mean error was +0.3, with a standard deviation of 1.9. For the 51 with this case's charges, the mean error was +0.3, with a standard deviation of 2.1. For the 16 with this ion, the mean error was +0.8, with a standard deviation of 3.0. For the 39 with this ligand, the mean error was −1.0, with a standard deviation of 2.0.", "scatter": "Independent searches of one solute's outer waters scatter by about 6 kJ/mol, which here is a standard deviation of about 1.3 in the value.", "log₁₀ K of binding": {"ωB97M-V": -0.4, "PBE0-D3(BJ)": -0.6, "r²SCAN-D4": -0.8}, "agreement": "The 3 methods agree in sign, and span 0.4. They share the structures and the model of the water, whose errors aren't in that spread."}, {"model": "with no outer waters", "equation": "[Cr(H₂O)₆]³⁺ + Cl⁻ ⇌ [CrCl(H₂O)₅]²⁺ + H₂O", "known_error": "Against 553 binding constants that were measured, or follow from measured constants, ωB97M-V's values with no outer waters were 9.3 powers of ten off on average (185% of their mean size), with a mean error of +9.3. The other methods' average misses were: PBE0-D3(BJ) 10.0, r²SCAN-D4 10.1, LC-ωPBE-D3(BJ) 10.4, CCSD(T) 9.1 (on 188). Between like-charged cases that differ only in the ion or the ligand, the 2741 changes were off by 121% of their measured mean size, and 93% of the 1754 of a power of ten or more had the right sign. Within one oxidation state, the 2708 changes were off by 120% of their measured mean size, and 93% of the 1736 of a power of ten or more had the right sign. The check of ωB97M-V, whose marks were 2 powers of ten, 50% and 85%, was missed. For the 270 with a ligand that we class, like this one, as binding by one donor, the mean error was +6.9, with a standard deviation of 5.1. For the 51 with this case's charges, the mean error was +10.5, with a standard deviation of 5.4. For the 16 with this ion, the mean error was +14.1, with a standard deviation of 9.2. For the 39 with this ligand, the mean error was +8.3, with a standard deviation of 4.2.", "log₁₀ K of binding": {"ωB97M-V": 11.4, "PBE0-D3(BJ)": 12.4, "r²SCAN-D4": 12.6, "LC-ωPBE-D3(BJ)": 12.2}, "agreement": "The 4 methods agree in sign, and span 1.2, or 11% of ωB97M-V's value. They share the structures and the model of the water, whose errors aren't in that spread.", "in_another_continuum": {"ωB97M-V in C-PCM": 14.0}}], "free_energy's_parts_kJ_per_mol": {"ωB97M-V energy in a vacuum": -1305.8, "ωB97M-V SMD solvation": 1249.1, "B3LYP-D4 nuclear motion, with spin and symmetry": -8.3, "total with no outer waters": -65.0, "ωB97M-V change to the model with outer waters": 67.4, "total with 12 outer waters": 2.4}, "species": [{"species": "[Cr(H₂O)₆]³⁺", "spin": "quartet", "spins_tried": ["quartet"], "ωB97M-V_⟨S²⟩": 3.763, "coordination_number": 6, "shape": "octahedral", "bonds_to_the_centre": [{"donor": "H₂O", "B3LYP-D4_lengths_Å": [1.988, 1.991, 1.991, 1.993, 1.995, 1.996], "ωB97M-V_bond_orders": [0.37, 0.37, 0.37, 0.37, 0.36, 0.36]}], "ωB97M-V_charges_e": {"Cr": 1.64, "H₂O, on average": 0.23}, "ωB97M-V_spin_on_the_centre": 2.94, "most_positive_proton": {"on": "O", "ωB97M-V_charge_e": 0.457, "B3LYP-D4_bond_length_Å": 0.974}, "ωB97M-V_levels_eV": {"highest filled": -12.449, "lowest empty": -0.584}, "ωB97M-V_dipole_D": 4.31, "ωB97M-V_SMD_solvation_energy_kJ_per_mol": -1988.0, "B3LYP-D4_zero_point_energy_kJ_per_mol": 400.4, "symmetry_number": 24, "searched": {"relaxations by the learned potential": 264, "constitutions ranked by DFT": 5, "forms that DFT began to relax": 3}, "its_clusters_with_outer_waters": [{"hydrogen_bonds_given_to_the_outer_waters": 12, "hydrogen_bonds_taken_from_them": 3, "ωB97M-V_charge_on_them_e": 1.01, "B3LYP-D4_bonds_to_the_centre_Å": {"H₂O": [1.98, 1.987, 1.99, 2.017, 2.017, 2.024]}, "ωB97M-V_chemical_potential_less_that_with_no_outer_waters_kJ_per_mol": -96.3}, {"hydrogen_bonds_given_to_the_outer_waters": 12, "hydrogen_bonds_taken_from_them": 2, "ωB97M-V_charge_on_them_e": 1.02, "B3LYP-D4_bonds_to_the_centre_Å": {"H₂O": [1.986, 1.995, 1.997, 2.0, 2.007, 2.009]}, "ωB97M-V_chemical_potential_less_that_with_no_outer_waters_kJ_per_mol": -104.4}, {"hydrogen_bonds_given_to_the_outer_waters": 12, "hydrogen_bonds_taken_from_them": 2, "ωB97M-V_charge_on_them_e": 1.03, "B3LYP-D4_bonds_to_the_centre_Å": {"H₂O": [1.986, 1.988, 1.999, 2.001, 2.006, 2.012]}, "ωB97M-V_chemical_potential_less_that_with_no_outer_waters_kJ_per_mol": -103.5}]}, {"species": "Cl⁻", "spin": "singlet", "ωB97M-V_most_negative_donor's_charge_e": -1.0, "ωB97M-V_levels_eV": {"highest filled": -8.9, "lowest empty": 2.17}, "ωB97M-V_dipole_D": 0.0, "ωB97M-V_SMD_solvation_energy_kJ_per_mol": -269.7, "B3LYP-D4_zero_point_energy_kJ_per_mol": 0.0, "symmetry_number": 1, "its_clusters_with_outer_waters": [{"hydrogen_bonds_given_to_the_outer_waters": 0, "hydrogen_bonds_taken_from_them": 4, "ωB97M-V_charge_on_them_e": -0.25, "ωB97M-V_chemical_potential_less_that_with_no_outer_waters_kJ_per_mol": -32.2}, {"hydrogen_bonds_given_to_the_outer_waters": 0, "hydrogen_bonds_taken_from_them": 4, "ωB97M-V_charge_on_them_e": -0.27, "ωB97M-V_chemical_potential_less_that_with_no_outer_waters_kJ_per_mol": -30.5}, {"hydrogen_bonds_given_to_the_outer_waters": 0, "hydrogen_bonds_taken_from_them": 4, "ωB97M-V_charge_on_them_e": -0.26, "ωB97M-V_chemical_potential_less_that_with_no_outer_waters_kJ_per_mol": -31.9}]}, {"species": "[CrCl(H₂O)₅]²⁺", "spin": "quartet", "spins_tried": ["quartet"], "ωB97M-V_⟨S²⟩": 3.77, "coordination_number": 6, "shape": "octahedral", "opposite_each_other": ["Cl and H₂O", "H₂O and H₂O", "H₂O and H₂O"], "bonds_to_the_centre": [{"donor": "Cl", "B3LYP-D4_lengths_Å": [2.274], "ωB97M-V_bond_orders": [0.66]}, {"donor": "H₂O", "B3LYP-D4_lengths_Å": [2.004, 2.006, 2.014, 2.015, 2.041], "ωB97M-V_bond_orders": [0.35, 0.35, 0.35, 0.35, 0.29]}], "ωB97M-V_charges_e": {"Cr": 1.52, "Cl": -0.55, "H₂O, on average": 0.21}, "ωB97M-V_spin_on_the_centre": 2.94, "most_positive_proton": {"on": "O", "ωB97M-V_charge_e": 0.454, "B3LYP-D4_bond_length_Å": 0.974}, "ωB97M-V_levels_eV": {"highest filled": -10.667, "lowest empty": -0.612}, "ωB97M-V_dipole_D": 10.46, "ωB97M-V_SMD_solvation_energy_kJ_per_mol": -977.7, "B3LYP-D4_zero_point_energy_kJ_per_mol": 337.2, "symmetry_number": 4, "searched": {"relaxations by the learned potential": 264, "constitutions ranked by DFT": 5, "forms that DFT began to relax": 5}, "B3LYP-D4_harmonic_wavenumbers_cm⁻¹": "119 127 144 150 164 172 174 180 189 193 202 206 208 220 321 381 395 416 423 444 454 465 479 534 558 704 713 735 744 759 1578 1583 1585 1587 1589 3706 3708 3710 3713 3717 3781 3782 3784 3784 3792", "B3LYP-D4_atoms_Å": "Cr 0.000 0.000 0.000; Cl -1.794 0.116 1.392; O -1.152 0.372 -1.600; O 1.230 -0.382 1.535; O 1.586 -0.096 -1.280; O 0.446 1.957 0.171; O -0.214 -1.971 -0.359; H -0.702 0.686 -2.405; H -1.955 0.912 -1.493; H 0.877 -0.828 2.326; H 2.085 -0.802 1.328; H 2.013 -0.963 -1.401; H 2.297 0.559 -1.169; H -0.189 2.594 -0.202; H 0.689 2.286 1.054; H -0.068 -2.584 0.383; H -1.033 -2.257 -0.801", "its_clusters_with_outer_waters": [{"hydrogen_bonds_given_to_the_outer_waters": 10, "hydrogen_bonds_taken_from_them": 2, "ωB97M-V_charge_on_them_e": 0.82, "B3LYP-D4_bonds_to_the_centre_Å": {"Cl": [2.332], "H₂O": [1.997, 2.0, 2.014, 2.016, 2.027]}, "ωB97M-V_chemical_potential_less_that_with_no_outer_waters_kJ_per_mol": -74.7}], "the_first_cluster's_B3LYP-D4_atoms_Å": "Cr 0.000 0.000 0.000; Cl -1.535 0.625 1.641; O -1.238 0.631 -1.461; O 1.271 -0.688 1.379; O 1.304 -0.521 -1.461; O 0.890 1.805 0.065; O -0.795 -1.832 -0.118; H -0.779 1.013 -2.268; H -1.878 1.350 -1.175; H 1.200 -0.324 2.301; H 2.239 -0.702 1.136; H 1.724 -1.416 -1.373; H 2.077 0.107 -1.511; H 0.469 2.546 -0.456; H 1.122 2.167 0.976; H -0.216 -2.637 0.040; H -1.365 -1.999 -0.915; O 3.827 -0.768 0.591; H 3.884 0.002 -0.024; H 4.557 -0.680 1.223; O 0.714 -3.959 0.256; H 1.560 -3.634 -0.135; H 0.903 -4.111 1.194; O -0.132 1.881 -3.522; H 0.706 1.483 -3.889; H -0.733 1.986 -4.275; O 1.081 0.380 3.840; H 1.661 0.046 4.544; H 0.178 0.321 4.193; O 2.787 -2.731 -0.989; H 3.355 -3.130 -1.665; H 3.372 -2.183 -0.414; O 1.614 2.699 2.427; H 1.071 3.435 2.751; H 1.432 1.952 3.042; O -0.203 3.686 -1.478; H 0.247 4.537 -1.586; H -0.110 3.204 -2.335; O 2.117 0.751 -4.458; H 2.205 -0.060 -3.933; H 2.884 1.307 -4.190; O -2.700 2.729 -0.743; H -1.922 3.305 -0.916; H -2.735 2.641 0.224; O 3.338 1.208 -1.205; H 2.695 1.803 -0.774; H 3.700 1.683 -1.988; O -2.417 -1.806 -2.256; H -2.049 -2.146 -3.086; H -2.175 -0.857 -2.240; O 4.212 2.363 -3.553; H 5.118 2.172 -3.846; H 4.102 3.320 -3.672"}], "run_times": ["a search by a learned potential (OrbMol-v2, with a cheap continuum), with single points by B3LYP-D4 in C-PCM water in PySCF, 3 runs (3 to 19 atoms): 18 to 192 s each on 8 vCPUs (AMD EPYC, Intel Xeon).", "relaxation of the likeliest forms by B3LYP-D4 in C-PCM water, in PySCF, 2 runs (17 to 19 atoms): 407 to 610 s each on 8 vCPUs (AMD EPYC, Intel Xeon).", "a search by a learned potential (OrbMol-v2, with a cheap continuum), with single points and forces by B3LYP-D4 in C-PCM water in PySCF, 2 runs (17 to 19 atoms): 194 to 285 s each on 8 vCPUs (AMD EPYC).", "relaxation of the likeliest forms by B3LYP-D4 in C-PCM water, in PySCF (3 atoms): 17 s on 4 vCPUs (AMD EPYC).", "vibrations by B3LYP-D4 in C-PCM water, in PySCF (3 atoms): 5 s on 4 vCPUs (AMD EPYC).", "def2-TZVPD single points in PySCF, in four functionals in SMD water, and in ωB97M-V also in C-PCM and a vacuum, 9 runs (1 to 19 atoms): 9 to 579 s each on 4 vCPUs (AMD EPYC).", "vibrations by B3LYP-D4 in C-PCM water, in PySCF, 2 runs (17 to 19 atoms): 248 to 349 s each on 16 vCPUs (AMD EPYC).", "a search of outer waters by a learned potential (OrbMol-v2, with a cheap continuum), 7 runs (37 to 55 atoms): 419 to 1,019 s each on 32 vCPUs (AMD EPYC, Intel Xeon).", "relaxation with outer waters by B3LYP-D4 in C-PCM water, in PySCF, 7 runs (37 to 55 atoms): 310 to 1,339 s each on 16 vCPUs (AMD EPYC, Intel Xeon).", "vibrations with outer waters by B3LYP-D4 in C-PCM water, in PySCF, 15 runs (37 to 55 atoms): 642 to 2,544 s each on 32 vCPUs (AMD EPYC, Intel Xeon).", "def2-TZVPD single points in PySCF, in three functionals in SMD water, 4 runs (53 to 55 atoms): 1,394 to 2,023 s each on 16 vCPUs (AMD EPYC, Intel Xeon).", "single point by B3LYP-D4 in C-PCM water, in PySCF (1 atoms): 11 s on 4 vCPUs (AMD EPYC).", "def2-TZVPD single points in PySCF, in three functionals in SMD water, 3 runs (37 atoms): 535 to 639 s each on 8 vCPUs (AMD EPYC, Intel Xeon)."]}